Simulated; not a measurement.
{"formula": "KTlMn2Br6", "space_group": "C2/c", "property": "magnetic ground state among collinear orders", "method": {"name": "r²SCAN+U+rVV10 (U = 1.7 eV on Mn)", "program": "dft", "known_error": "On oxides and halides with a U in our tests, it told rightly whether a magnet has a net moment or is an antiferromagnet in 158 of 184, missed measured ordered moments by 0.3 μB on average, and gave an order to 10 of 11 that really have none. Its competing phases and elements may have used any of our builds. Put on one zero, their energies agreed within 0.13 meV per atom in nine of ten, but about one magnetic run in fifty ended in another state."}, "notes": ["The moments are spins alone, and a site's is that within a sphere whose radius is about 0.4 of its atom's shortest bond.", "The values with spin–orbit coupling rest on a further run, with no atom moved and the spins started along c. All the others leave it out.", "In our tests on five chlorides and bromides, the gap in r²SCAN with a U was up to 1.5 eV too narrow.", "With spin–orbit coupling a gap in r²SCAN+U+rVV10 is usually too narrow, so it needn't be nearer the real one than the gap without."], "caution": "Some of these results are doubtful; see the notes after them.", "values": {"magnetic_order": "antiferromagnetic", "kind_of_order_is_decided_in_this_method": true, "net_moment_μB_per_formula_unit": 0.0, "site_moments_μB": {"Mn": [4.4, -4.4]}, "with_spin_orbit": {"sizes_of_spin_moments_μB": {"Mn": 4.4}}, "without_it_on_the_same_k_points": {"sizes_of_spin_moments_μB": {"Mn": 4.4}}, "list_of_orders": [{"order": "the ground state's order (spins opposed in all of the Mn–Mn pairs at 4.65 Å, all at 5.18 Å and all at 6.13 Å)", "energy_meV_per_magnetic_atom": -10.6}, {"order": "spins opposed in all of the Mn–Mn pairs at 4.65 Å, all at 5.18 Å and none at 6.13 Å", "energy_meV_per_magnetic_atom": -10.4}, {"order": "spins opposed in all of the Mn–Mn pairs at 4.65 Å, none at 5.18 Å and all at 6.13 Å", "energy_meV_per_magnetic_atom": -10.1}, {"order": "spins opposed in all of the Mn–Mn pairs at 4.65 Å, none at 5.18 Å and none at 6.13 Å", "energy_meV_per_magnetic_atom": -10.0}, {"order": "parallel spins", "energy_meV_per_magnetic_atom": 0}]}, "structure": {"cell": {"a": 14.953, "b": 11.758, "c": 7.732, "beta": 104.34}, "sites": [["K", "4e", 0, 0.1736, 0.25], ["Tl", "4e", 0, 0.5445, 0.25], ["Mn", "8f", 0.2024, 0.1095, 0.7347], ["Br", "8f", 0.1338, 0.3608, 0.1122], ["Br", "8f", 0.1374, 0.2923, 0.6014], ["Br", "8f", 0.1299, 0.0365, -0.0121]], "relaxed_in": "r²SCAN+U+rVV10 (U = 1.7 eV on Mn)", "starting_structure": "a calculated one from the Alexandria database"}, "ground_state": {"method": "r²SCAN+U+rVV10", "program": "dft", "energy_above_hull_meV_per_atom": 91}, "notes_on_the_results": {"notes": ["By their coarse meshes of k-points, the list's energies can be several meV off.", "The crystal's relaxation moved far from the starting structure.", "Spins are opposed in all of the Mn–Mn pairs at 4.65 Å and in all at 5.18 Å. The spins form alternating (1 0 −1) layers, 3.7 Å apart.", "This is the lowest state found from 15 collinear starts. The list's distances and energies, per Mn, are from rougher runs with fewer k-points, on the structure relaxed from parallel spins. With the two compared states relaxed and with the full k-points, this state lies 10.8 meV per Mn below parallel spins. The list leaves out further states, from −5.8 up.", "The ground state's band edges weren't searched for again with spin–orbit coupling, so its gap with that may be too wide."]}}